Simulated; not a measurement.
{"formula": "C14H17F2NO4", "space_group": "P-1", "property": "Bader charges", "method": {"name": "r²SCAN+rVV10, with Bader's analysis of the density", "program": "our DFT code", "known_error": "In our tests on over 100 crystals, our DFT code's and VASP's mean charges of an element differed by 0.01 e in the median, and by about 0.3 e at most, in perchlorates, where our DFT code's match a calculation with all the electrons."}, "notes": ["Sites are numbered by element in the order of the structure's list, and are given only where an element's atoms differ by 0.05 e or more.", "A Bader charge is not an oxidation state: in a salt it's usually smaller, and in an alloy it also counts how the atoms share the space.", "Our own script averages the atoms' charges, and gives any maximum of the density on a bond between two like atoms of a non-metal or metalloid to those atoms.", "The remaining notes are on the crystal's structure and ground state.", "In a crystal of molecules, the gap in r²SCAN+rVV10 was typically 35 to 45% narrower than by G₀W₀ in our tests."], "structure": {"cell": {"a": 7.858, "b": 8.498, "c": 10.286, "alpha": 90.5, "beta": 107.16, "gamma": 103.98}, "sites": [["C", "2i", 0.0055, 0.4065, 0.2582], ["C", "2i", 0.0256, 0.1972, 0.1189], ["C", "2i", 0.0399, 0.3816, 0.61], ["C", "2i", 0.1502, 0.2974, 0.5838], ["C", "2i", 0.2981, 0.0545, 0.7499], ["C", "2i", 0.3041, 0.5502, 0.7847], ["C", "2i", 0.3272, 0.8468, 0.2701], ["C", "2i", 0.3528, 0.3328, 0.6517], ["C", "2i", 0.3587, 0.3042, 0.8986], ["C", "2i", 0.3569, 0.9632, 0.6497], ["C", "2i", 0.3868, 0.7549, 0.1702], ["C", "2i", 0.4038, 0.2356, 0.7788], ["C", "2i", 0.4201, 0.5122, 0.7001], ["C", "2i", 0.437, 0.0246, 0.2981], ["H", "2i", 0.0709, 0.9037, 0.9513], ["H", "2i", 0.1062, 0.6444, 0.4416], ["H", "2i", 0.113, 0.1526, 0.2061], ["H", "2i", 0.1116, 0.277, 0.068], ["H", "2i", 0.1497, 0.043, 0.7134], ["H", "2i", 0.1793, 0.837, 0.2275], ["H", "2i", 0.278, 0.8362, 0.6352], ["H", "2i", 0.3273, 0.0003, 0.8474], ["H", "2i", 0.3052, 0.6285, 0.1492], ["H", "2i", 0.3213, 0.0104, 0.5492], ["H", "2i", 0.3535, 0.675, 0.8294], ["H", "2i", 0.344, 0.7882, 0.3659], ["H", "2i", 0.3613, 0.8103, 0.0729], ["H", "2i", 0.3957, 0.0889, 0.3715], ["H", "2i", 0.4199, 0.3076, 0.5776], ["H", "2i", 0.4069, 0.085, 0.2034], ["H", "2i", 0.4349, 0.4533, 0.2399], ["O", "2i", 0.0877, 0.7176, 0.837], ["O", "2i", 0.1715, 0.4477, 0.3077], ["O", "2i", 0.3213, 0.4516, 0.8998], ["O", "2i", 0.3607, 0.2324, 1], ["N", "2i", 0.1134, 0.5179, 0.7059], ["F", "2i", 0.0777, 0.1713, 0.4862], ["F", "2i", 0.3991, 0.6069, 0.5896]], "relaxed_in": "r²SCAN+rVV10", "starting_structure": "a measured one from the Crystallography Open Database"}, "values": {"mean_charges_e": {"C": 0.47, "H": 0.05, "O": -1.19, "N": -1.3, "F": -0.68}, "charges_of_unlike_sites_e": {"C1": 2.14, "C2": 0.42, "C3": 0.4, "C4": 0.5, "C5": 0.02, "C6": 0.82, "C7": 0.03, "C8": 0.04, "C9": 1.59, "C10": 0.03, "C11": 0.01, "C12": 0.04, "C13": 0.56, "C14": 0.02, "H1": 0.05, "H2": 0.15, "H3": 0.07, "H4": 0.08, "H5": 0.01, "H6": -0.01, "H7": 0.01, "H8": 0.03, "H9": 0.02, "H10": 0.0, "H11": 0.14, "H12": 0.0, "H13": 0.02, "H14": 0.0, "H15": 0.09, "H16": 0.01, "H17": 0.11, "O1": -1.16, "O2": -1.24, "O3": -1.12, "O4": -1.23}, "mean_basin_volumes_Å3": {"C": 7.2, "H": 6.3, "O": 15.4, "N": 10.8, "F": 14.7}}, "ground_state": {"method": "r²SCAN+rVV10", "program": "our DFT code", "energy_above_hull_meV_per_atom": 232, "magnetic_order": "none"}, "notes_on_the_results": {"notes": ["The basins leave out 2% of the cell, where the density is under 0.001 electrons per bohr³.", "The remaining notes are on the crystal's structure and ground state.", "Its volume ends 9% smaller than in the measured structure from which it began. The calculation leaves out thermal and zero-point expansion."]}, "run_times": {"this_property": ["Our DFT code, r²SCAN+rVV10 single point with Bader charges (76 atoms, 75 k-points): 29 s on 16 vCPUs (AMD EPYC)."]}}